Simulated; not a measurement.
{"material": "amorphous SiO₂/largely crystalline HfO₂ with an oxide layer of 75% Sm and 25% P", "family": "dipole layers between amorphous silica and largely crystalline hafnia", "design": {"dopant": "Sm", "codopant": "P", "share": 25}, "added_cations_1e14_per_cm2": {"P": 1.81, "Sm": 5.44}, "method": "Learned potentials made this structure. NEP89 quenched the two films, and PET-MAD relaxed them, and then, with every mass set to 25 u, melted the middle of the stack at 5000 K, held it at 3200 K for 4.5 ps, cooled it to 1400 K in 9 ps and then to 100 K, and relaxed it. r²SCAN in our DFT code at 500 eV (PAW, Γ point, dipole correction) then relaxed it for up to 12 steps, towards 0.12 eV/Å. Atoms tagged 0 stayed where the potentials put them, and those tagged 2 moved as one body. The undoped stacks' and crystalline oxides' values were calculated beforehand in our DFT code, with the same PAW files. A threshold shift is the vacuum step of a blank, which is the same stack with a layer of HfO₂, less this stack's. The learned potential is poor for open 4f shells, so it melted Y in place of Sm, and only the DFT relaxation tells the two apart. There Sm is trivalent, with its 4f electrons held in the core, so their levels are left out of the gap. In trials with P alone, no chain of bonds joined the silica to the hafnia in 3 of 16 cells. The shift of such a cell is that of two separate faces with the oxide between them, and not of a bonded gate stack.", "check_against_measurements": "This method missed its check: for six elements, differences between mean shifts were 0.32 V off, where 0.25 was allowed and predicting no change gives 0.44. That supports a large change's direction, and not its size. The other quantities are unchecked. No measured shift was compared for P. No measured shift was compared for Sm.", "limits": "There is no silicon channel, gate metal or fixed charge, and the layer was put at the interface by hand. The potentials have no explicit long-range electrostatics. PET-MAD's energies favour large dipoles more than r²SCAN's do, so it probably exaggerates differences between layers. The slab's free faces can set its gap. The melt's height is fixed by an assumed volume for each oxide, which the added thickness mostly repeats.", "note": "This is one small glass. Its step scatters from glass to glass by 0.6 to 1.2 V, depending on the layer, so only the mean of many is a prediction. A state's shares are as our DFT code divides it among the atoms, and another division would give other shares.", "caution": "Some of these results are doubtful; see the notes after them.", "zero_of_the_shifts": "The blank only adds HfO₂ to HfO₂, which should shift nothing, yet its vacuum step lies 0.26 ± 0.05 V from that of the stack with no layer, for an unknown cause. So the zero of these shifts is unsure by about that much, and those from the blank were mostly more negative than the measured ones.", "threshold_shift_of_all_cells_V": {"mean": -0.531, "standard_error": 0.08, "cells": 126, "mean_from_the_stack_with_no_layer": -0.278}, "r2SCAN": {"vacuum_step_hafnia_less_silica_eV": -1.492, "slab_gap_eV": 3.285, "highest_filled_state_shares": {"Si": 0.01, "O": 0.95, "Hf": 0.02, "Sm": 0.02, "P": 0.0}, "lowest_empty_state_shares": {"Si": 0.0, "O": 0.46, "Hf": 0.54, "Sm": 0.0, "P": 0.0}, "threshold_shift_V": -0.425, "largest_force_left_eV_per_angstrom": 0.111, "dopants": {"P": {"effective_coordination_number": 3.93, "oxygen_bond_angstrom": 1.535, "share_of_its_oxygens_on_Si": 0.5, "share_of_its_oxygens_on_Hf": 0.12}, "Sm": {"effective_coordination_number": 5.66, "oxygen_bond_angstrom": 2.374, "share_of_its_oxygens_on_Si": 0.38, "share_of_its_oxygens_on_Hf": 0.5}}, "Si_O_Si_bridges": 39, "oxygens_on_one_Si": 18, "O_O_bonds": 0}, "structure_from_the_learned_potentials": {"cell_angstrom": [10.5, 10.5, 29.0], "elements": "Si Si O O Si O Si O O O O O Si O O O Si O O O O Si O O Si O O O O O Si O O O O O O Si O O Si O O O Si O O O O O O Si O Si O O O Si O Si Si O Si Si Si Si Si O Si O Si O O O O Hf O Hf O O Hf O O Hf Hf Hf O Hf Hf O Hf O O O O O O O O Hf Hf O O O Hf Hf O Hf O O O O O Hf O O Hf Hf O O O Hf O O O O O Hf O O O Hf Hf O O O O Hf Hf Hf O O O O O Sm P Sm O O O O O O O Sm Sm O Sm O O Sm O O P O", "tags": "1110110010101001010011110011100110001110111001110010000001111010000001102221222211111211211112222121222122122211211222111121112111222122112121211111111111111111111111", "positions_angstrom": [[0.374, 7.708, 10.724], [6.622, 4.046, 11.466], [9.562, 7.592, 9.741], [8.092, 8.083, 7.483], [0.29, 3.052, 8.748], [5.665, 8.392, 12.429], [3.524, 4.917, 7.508], [3.116, 3.634, 6.564], [0.927, 9.254, 10.672], [4.098, 6.416, 5.017], [2.219, 4.622, 11.514], [0.769, 2.7, 5.588], [2.088, 0.295, 17.952], [2.774, 8.664, 5.987], [2.64, 6.227, 7.15], [7.765, 1.569, 9.352], [5.498, 5.743, 5.649], [6.15, 4.597, 9.965], [1.29, 6.825, 5.061], [4.812, 10.078, 5.581], [1.586, 6.774, 10.128], [1.96, 5.198, 10.038], [10.462, 7.271, 12.22], [3.098, 0.427, 10.456], [6.309, 0.128, 5.775], [5.06, 5.32, 7.155], [5.821, 4.681, 12.644], [6.837, 7.33, 10.272], [3.225, 4.764, 9.092], [6.863, 2.955, 7.218], [2.055, 2.389, 6.544], [5.178, 1.492, 9.125], [3.353, 6.379, 13.246], [10.346, 6.828, 7.402], [1.585, 2.335, 8.102], [8.13, 5.674, 8.496], [1.962, 10.26, 19.525], [7.64, 1.133, 10.918], [2.688, 9.487, 12.63], [6.619, 6.899, 5.593], [7.311, 10.073, 17.567], [10.384, 2.166, 10.035], [1.037, 5.432, 13.803], [3.594, 10.123, 8.016], [2.75, 7.057, 5.756], [8.052, 5.054, 11.283], [0.645, 4.512, 9.315], [5.083, 9.303, 9.911], [6.418, 1.572, 5.016], [9.166, 7.465, 5.161], [0.541, 1.851, 15.409], [3.431, 10.082, 6.409], [10.021, 4.987, 5.65], [7.791, 7.989, 5.876], [2.642, 0.963, 6.046], [6.151, 4.342, 5.042], [6.517, 0.387, 7.36], [2.462, 5.027, 13.101], [3.09, 3.756, 13.862], [1.963, 10.255, 11.424], [4.281, 0.113, 9.38], [9.66, 3.036, 7.571], [7.291, 5.783, 9.936], [9.029, 7.041, 8.322], [10.364, 6.546, 5.791], [6.956, 3.012, 5.585], [6.589, 1.735, 8.245], [8.534, 3.008, 5.188], [9.867, 3.431, 5.996], [5.15, 8.686, 15.204], [6.192, 8.72, 10.955], [7.341, 9.453, 5.322], [5.926, 7.443, 23.978], [8.318, 9.192, 21.971], [3.118, 0.442, 23.926], [8.601, 2.191, 19.676], [5.597, 2.192, 22.167], [9.735, 0.439, 22.456], [5.925, 0.443, 23.978], [3.068, 9.193, 21.969], [0.113, 3.422, 16.626], [4.494, 2.832, 17.228], [4.304, 7.612, 20.311], [5.166, 1.269, 18.567], [4.191, 8.541, 16.891], [7.069, 9.192, 23.556], [10.283, 5.57, 17.908], [1.571, 1.772, 20.264], [4.484, 7.442, 22.452], [2.84, 7.478, 15.697], [4.322, 2.851, 15.074], [5.862, 9.446, 18.209], [5.145, 0.26, 20.372], [5.597, 5.692, 22.166], [3.068, 2.193, 21.969], [0.676, 0.439, 23.982], [3.068, 5.696, 21.969], [10.151, 3.188, 12.377], [8.366, 3.943, 23.93], [5.794, 6.156, 19.1], [1.821, 5.689, 23.556], [5.925, 3.943, 23.98], [0.346, 9.191, 22.168], [10.121, 0.947, 20.321], [7.07, 5.692, 23.557], [1.821, 2.19, 23.556], [6.738, 0.962, 16.949], [7.07, 2.191, 23.557], [0.676, 3.94, 23.984], [3.116, 3.942, 23.925], [7.035, 7.455, 19.969], [9.199, 2.701, 17.837], [8.318, 2.193, 21.972], [3.204, 3.903, 18.588], [7.192, 5.433, 17.823], [3.118, 7.443, 23.928], [9.733, 7.44, 22.457], [4.484, 3.943, 22.452], [9.546, 3.9, 20.356], [1.487, 1.836, 18.147], [3.658, 0.091, 17.538], [2.346, 8.11, 19.962], [0.346, 5.69, 22.17], [4.664, 4.625, 19.701], [4.797, 6.82, 17.574], [0.451, 7.389, 20.374], [0.345, 2.19, 22.172], [0.388, 5.444, 19.783], [3.558, 2.114, 19.505], [0.18, 7.158, 15.778], [0.677, 7.44, 23.981], [1.822, 9.189, 23.556], [9.733, 3.94, 22.457], [7.828, 6.419, 14.448], [8.367, 7.442, 23.931], [8.367, 0.441, 23.929], [1.602, 3.75, 19.953], [6.618, 9.307, 20.231], [4.485, 0.444, 22.454], [1.625, 6.54, 16.992], [5.596, 9.193, 22.166], [7.872, 0.016, 19.135], [8.318, 5.694, 21.972], [6.711, 2.565, 19.071], [1.201, 10.284, 16.685], [8.617, 6.789, 16.464], [1.298, 0.498, 15.252], [4.6, 10.058, 13.672], [2.785, 0.815, 14.965], [5.673, 4.292, 15.33], [7.099, 10.124, 11.119], [1.98, 4.444, 16.867], [2.344, 8.283, 18.009], [1.073, 1.096, 11.931], [9.208, 4.25, 15.557], [5.591, 6.322, 14.013], [7.114, 3.491, 16.86], [5.294, 1.498, 14.141], [9.407, 5.28, 13.358], [9.094, 1.008, 11.678], [8.135, 8.911, 16.893], [1.473, 7.79, 13.932], [6.903, 2.441, 11.582], [0.68, 9.98, 14.338], [10.332, 1.947, 11.58], [2.222, 6.009, 19.026]]}, "structure_after_r2SCAN": {"cell_angstrom": [10.5, 10.5, 29.0], "elements": "Si Si O O Si O Si O O O O O Si O O O Si O O O O Si O O Si O O O O O Si O O O O O O Si O O Si O O O Si O O O O O O Si O Si O O O Si O Si Si O Si Si Si Si Si O Si O Si O O O O Hf O Hf O O Hf O O Hf Hf Hf O Hf Hf O Hf O O O O O O O O Hf Hf O O O Hf Hf O Hf O O O O O Hf O O Hf Hf O O O Hf O O O O O Hf O O O Hf Hf O O O O Hf Hf Hf O O O O O Sm P Sm O O O O O O O Sm Sm O Sm O O Sm O O P O", "tags": "1110110010101001010011110011100110001110111001110010000001111010000001102221222211111211211112222121222122122211211222111121112111222122112121211111111111111111111111", "positions_angstrom": [[0.413, 7.684, 10.676], [6.649, 3.98, 11.435], [9.579, 7.615, 9.725], [8.092, 8.083, 7.483], [0.288, 3.05, 8.732], [5.701, 8.34, 12.391], [3.524, 4.917, 7.508], [3.116, 3.634, 6.564], [0.984, 9.222, 10.668], [4.098, 6.416, 5.017], [2.057, 4.505, 11.404], [0.769, 2.7, 5.588], [2.171, 0.037, 17.785], [2.774, 8.664, 5.987], [2.64, 6.227, 7.15], [7.796, 1.534, 9.313], [5.498, 5.743, 5.649], [6.127, 4.546, 9.951], [1.29, 6.825, 5.061], [4.812, 10.078, 5.581], [1.615, 6.766, 10.052], [1.922, 5.181, 9.961], [10.525, 7.182, 12.157], [3.13, 0.442, 10.438], [6.309, 0.128, 5.775], [5.06, 5.32, 7.155], [5.927, 4.59, 12.666], [6.825, 7.287, 10.222], [3.226, 4.741, 9.082], [6.863, 2.955, 7.218], [2.055, 2.389, 6.544], [5.194, 1.489, 9.131], [3.334, 6.254, 12.974], [10.346, 6.828, 7.402], [1.585, 2.335, 8.102], [8.13, 5.674, 8.496], [2.015, 9.954, 19.338], [7.676, 1.075, 10.869], [2.814, 9.468, 12.574], [6.619, 6.899, 5.593], [7.407, 9.862, 17.468], [10.413, 2.173, 10.031], [1.107, 5.298, 13.79], [3.594, 10.123, 8.016], [2.75, 7.057, 5.756], [8.07, 4.986, 11.193], [0.607, 4.545, 9.214], [5.089, 9.28, 9.879], [6.418, 1.572, 5.016], [9.166, 7.465, 5.161], [0.553, 1.667, 15.33], [3.431, 10.082, 6.409], [10.021, 4.987, 5.65], [7.791, 7.989, 5.876], [2.642, 0.963, 6.046], [6.151, 4.342, 5.042], [6.517, 0.387, 7.36], [2.452, 4.893, 12.951], [3.12, 3.604, 13.621], [2.029, 10.225, 11.406], [4.299, 0.106, 9.367], [9.66, 3.036, 7.571], [7.264, 5.737, 9.9], [9.029, 7.041, 8.322], [10.364, 6.546, 5.791], [6.956, 3.012, 5.585], [6.589, 1.735, 8.245], [8.534, 3.008, 5.188], [9.867, 3.431, 5.996], [5.201, 8.632, 15.146], [6.191, 8.673, 10.916], [7.341, 9.453, 5.322], [5.961, 7.183, 23.816], [8.353, 8.932, 21.809], [3.153, 0.182, 23.764], [8.647, 1.935, 19.522], [5.632, 1.933, 22.005], [9.77, 0.179, 22.294], [5.96, 0.183, 23.816], [3.104, 8.934, 21.807], [0.149, 3.242, 16.548], [4.614, 2.626, 17.192], [4.39, 7.38, 20.161], [5.239, 1.029, 18.463], [4.346, 8.286, 16.852], [7.105, 8.932, 23.394], [10.468, 5.131, 17.74], [1.618, 1.488, 20.11], [4.519, 7.183, 22.29], [3.16, 7.017, 15.576], [4.192, 2.878, 15.096], [5.964, 9.19, 18.079], [5.189, -0.007, 20.235], [5.632, 5.432, 22.004], [3.103, 1.934, 21.807], [0.711, 0.18, 23.82], [3.103, 5.436, 21.807], [10.125, 3.054, 12.4], [8.401, 3.684, 23.768], [5.959, 5.813, 19.046], [1.856, 5.43, 23.394], [5.96, 3.684, 23.818], [0.381, 8.931, 22.006], [10.173, 0.675, 20.17], [7.106, 5.432, 23.395], [1.856, 1.93, 23.394], [6.815, 0.728, 16.849], [7.105, 1.932, 23.395], [0.711, 3.681, 23.822], [3.152, 3.683, 23.763], [7.15, 7.191, 19.837], [9.264, 2.416, 17.701], [8.353, 1.934, 21.81], [3.311, 3.648, 18.504], [7.333, 5.071, 17.813], [3.153, 7.183, 23.766], [9.769, 7.18, 22.295], [4.52, 3.684, 22.29], [9.611, 3.656, 20.202], [1.539, 1.551, 18.007], [3.75, -0.161, 17.405], [2.422, 7.845, 19.788], [0.381, 5.431, 22.008], [4.736, 4.333, 19.679], [5.073, 6.596, 17.512], [0.538, 7.113, 20.175], [0.38, 1.931, 22.01], [0.492, 5.146, 19.646], [3.602, 1.832, 19.374], [0.371, 6.984, 15.78], [0.713, 7.18, 23.819], [1.858, 8.929, 23.394], [9.769, 3.68, 22.295], [7.855, 6.289, 14.47], [8.402, 7.183, 23.769], [8.402, 0.181, 23.767], [1.664, 3.462, 19.805], [6.656, 9.024, 20.1], [4.52, 0.184, 22.292], [1.841, 6.209, 16.812], [5.631, 8.934, 22.004], [7.913, -0.216, 19.048], [8.353, 5.435, 21.81], [6.768, 2.307, 18.979], [1.335, 10.029, 16.48], [8.717, 6.566, 16.469], [1.347, 0.366, 15.107], [4.761, 10.15, 13.648], [2.821, 0.76, 14.846], [5.465, 4.351, 15.373], [7.084, 10.093, 11.093], [2.195, 4.101, 16.677], [2.49, 7.984, 17.822], [1.115, 1.05, 11.897], [9.239, 4.031, 15.456], [5.493, 6.299, 14.057], [7.132, 3.18, 16.6], [5.428, 1.628, 14.366], [9.419, 5.192, 13.261], [9.141, 0.891, 11.594], [8.279, 8.755, 16.787], [1.599, 7.685, 13.842], [6.948, 2.374, 11.552], [0.722, 9.9, 14.152], [10.357, 1.862, 11.553], [2.339, 5.722, 18.873]]}, "notes_on_the_results": {"known_limit": "Where our DFT code holds a lanthanide's 4f shell in the core, it uses pslibrary's PAW files with an added f projector. That projector was set by agreement with VASP, so a repeat in VASP isn't wholly independent. "}, "run_times": ["melt and quench of 2 cells with the learned potential PET-MAD, 64 runs (166 atoms): 2,978 to 6,451 s each on 4 vCPUs (AMD EPYC, Intel Xeon).", "r²SCAN relaxation in our DFT code, 128 runs (166 atoms): 169 to 1,270 s each on 16 vCPUs (AMD EPYC, Intel Xeon).", "HSE06 single point in our DFT code, 3 runs (166 atoms): 434 to 578 s each on 16 vCPUs (AMD EPYC)."]}